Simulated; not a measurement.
{"formula": "Na2AgNpO6", "space_group": "C2/m", "property": "relaxed structure and formation energy", "method": {"name": "r²SCAN", "program": "dft", "known_error": "On compounds of Pa to Cm in our tests, with or without rVV10, it missed over 50 measured formation enthalpies by 0.07 to 0.08 eV per atom and 147 volumes by 2.2% on average."}, "notes": ["A learned potential took the relaxation's first steps, and DFT finished it. No distortion of lower symmetry was looked for, except any that an order of spins or orbitals brings, so the crystal may be unstable against one.", "The values with spin–orbit coupling rest on a further run, with no atom moved. All the others leave it out. With Pa to Cm we haven't tested the coupling's effect on the formation energy against measurement, and it can differ much between functionals and between programs.", "The hull is built from a list of measured and predicted phases of these elements, in the same method. Most of those were relaxed by a learned potential and then loosely by DFT, which in a few left the potential's cell as it was.", "In our tests the cohesive energies of 22 transition metals missed by 0.4 eV per atom on average, and a compound carries its elements' errors in proportion.", "In our tests the cohesive energies of Th to Cm missed by up to 1 eV per atom.", "A label such as O1 counts that element's sites, in the structure's order.", "The formation energy is relative to bcc Na, fcc Ag, α-Np and O₂ molecules.", "Our list of phases has no other structure of this formula, so none was compared.", "Neptunium has no stable isotope, so this crystal is radioactive.", "Where empty 5f levels set the gap, that in r²SCAN can be far narrower than a hybrid functional's, and we haven't tested it against measurement.", "With spin–orbit coupling a gap in r²SCAN is usually too narrow, so it needn't be nearer the real one than the gap without."], "caution": "Some of these results are doubtful; see the notes after them.", "structure": {"cell": {"a": 10.842, "b": 5.625, "c": 5.19, "beta": 118.31}, "sites": [["Na", "4i", 0.2471, 0, 0.8071], ["Ag", "2a", 0, 0, 0], ["Np", "2d", 0, 0.5, 0.5], ["O", "4i", 0.3229, 0, 0.4637], ["O", "8j", 0.0753, 0.2418, 0.8323]], "relaxed_in": "r²SCAN", "before_relaxation": {"source": "a calculated one from the Alexandria database", "space_group": "C2/m", "cell": {"a": 11.064, "b": 5.686, "c": 5.269, "beta": 117.91}, "sites": [["Na", "4i", 0.248, 0, 0.8082], ["Ag", "2a", 0, 0, 0], ["Np", "2d", 0, 0.5, 0.5], ["O", "4i", 0.3242, 0, 0.4674], ["O", "8j", 0.0741, 0.243, 0.8262]]}}, "values": {"formation_energy_eV_per_atom": -1.845, "energy_above_hull_meV_per_atom": 65, "cohesive_energy_eV_per_atom": 4.49, "band_gap_eV": 0.71, "gap_is_direct": false, "least_direct_gap_eV": 0.83, "density_g_per_cm3": 5.8, "volume_Å3_per_atom": 13.93, "magnetic_order": "none", "formation_energy_with_spin_orbit_eV_per_atom": -1.885, "band_gap_with_spin_orbit_eV": 0.56, "least_direct_gap_with_spin_orbit_eV": 0.74, "dimensions_of_bonding": 3, "is_polar": false, "nearest_neighbours_Å": {"Np–O": 1.84, "Ag–O": 1.99, "Na–O": 2.29}, "neighbours": {"Na": "8 O (5 at 2.29 to 2.43 and 3 at 3.07 to 3.10 Å)", "Ag": "4 O at 1.99 Å [AgO₄ square, angles 86 to 94°]", "Np": "6 O (2 at 1.84 and 4 at 2.10 Å, the nearest two 180° apart) [NpO₆ octahedron, uneven bonds, angles 86 to 94°]", "O1": "1 Np at 1.84 Å and 4 Na (1 at 2.29, 2 at 3.07 and 1 at 3.10 Å)", "O2": "1 Ag at 1.99 Å, 1 Np at 2.10 Å and 2 Na at 2.36 and 2.43 Å"}, "shortest_distances_of_other_pairs_Å": {"Na–Ag": 3.27, "Na–Np": 3.33, "Na–Na": 3.44, "Ag–Np": 3.83}, "lowest_mixture_of_other_formulas": [{"formula": "Na2NpO4", "space_group": "Pbam", "share_of_atoms": 0.467, "formation_energy_eV_per_atom": -2.678, "structure_is_by_analogy": true}, {"formula": "NaAg3O4", "space_group": "Pm-3n", "share_of_atoms": 0.267, "formation_energy_eV_per_atom": -0.514, "structure_is_by_analogy": true}, {"formula": "Na2Np2O7", "space_group": "C2/m", "share_of_atoms": 0.183, "formation_energy_eV_per_atom": -2.841, "structure_is_by_analogy": true}, {"formula": "O2", "space_group": "C2/m", "share_of_atoms": 0.083, "formation_energy_eV_per_atom": -0.028, "structure_is_from": "the Materials Project"}], "energy_above_that_mixture_meV_per_atom": 65}, "notes_on_the_results": {"notes": ["Through its 8 O, Na shares faces with 2 Na and 1 Np, edges with 2 Na, 1 Ag and 2 Np, and corners with 4 Na, 2 Ag and 1 Np. Through its 4 O, Ag shares edges with 2 Na, and corners with 4 Na and 4 Np. Through its 6 O, Np shares faces with 2 Na, edges with 4 Na, and corners with 2 Na and 4 Ag.", "No moments survive from a start with parallel spins.", "The band gap is indirect, from the zone-boundary point k = (0.5, 0.5, 0) to the zone-boundary point k = (1, 0, −0.5). The least direct gap lies at the zone-boundary point k = (1, 0, −0.5). Here k is in the reciprocal axes of the conventional cell."]}, "run_times": {"relaxation_and_ground_state": ["The learned potential PET-OMat, first guess at the structure, which DFT may not use (10 atoms): 8 s on 4 vCPUs (AMD EPYC).", "r²SCAN single point, 3 runs (10 atoms): from 11 s (96 k-points) to 48 s (72 k-points, spin-polarised) on 4 vCPUs (Intel Xeon), summing to 88 s.", "r²SCAN single point (10 atoms, 72 k-points, spin-polarised): 30 s on 16 vCPUs (Intel Xeon).", "r²SCAN relaxation (10 atoms, 128 k-points, 12 steps): 51 s on 16 vCPUs (Intel Xeon).", "r²SCAN single point with band energies (10 atoms, 162 k-points, bands at 242 k-points): 16 s on 16 vCPUs (Intel Xeon).", "r²SCAN single point with band energies, 2 runs (10 atoms, 162 k-points): 21 s (bands at 20 k-points) and 30 s (bands at 38 k-points) on 4 vCPUs (Intel Xeon).", "r²SCAN+SOC single point with band energies, 2 runs (10 atoms, 96 k-points): 27 s (bands at 12 k-points) and 93 s (with a search for the band edges over many further k-points) on 16 vCPUs (Intel Xeon).", "Together these used 68 vCPU-minutes."]}}